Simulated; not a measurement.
{"formula": "LaPd6Al4", "space_group": "P-6m2", "property": "orbital make-up of the electronic states", "method": {"name": "r²SCAN, with Löwdin's projections of the states", "program": "our DFT code", "known_error": "In our tests on 61 crystals, our DFT code and VASP agreed within 0.05 eV on a centre and 1 point on a share nine times in ten, but another choice of orbitals often changes a share by 10 to 60% of itself, and typically moves a centre by 0.1 eV, or by 0.3 for an early metal's d and 0.7 for a metal's p."}, "notes": ["Our DFT code projects the states on free atoms' orbitals, made orthogonal by Löwdin's method, and our own script averages over energy, so counts and shares are approximate.", "A shell's centre is the mean energy of the middle 80% of its filled states, over all its element's atoms, and its marks are the means around their 10% and 90% points. Its count includes its share of the bonds, so a formally empty shell has one too.", "Energies are from the Fermi level, and states are counted down to −12 eV, or −17 for La 5d and Al 3p. A shell may have gaps between its marks, so its centre is a mean and needn't be a level. Weight in a distant band can pull a mark far out, and the centre too.", "Densities of states are of both spins, and are converged to about 5%, except beside narrow peaks and in dips. Those at the Fermi level are averaged over about 0.1 eV, so beside a steep edge they take in its tail.", "The rest of the states lies in shells that aren't named, such as most elements' outer s, or in no orbital, as between the atoms. Most metals' empty p shells aren't projected on, so their neighbours' counts and shares take in part of that weight.", "The d shell of La is wide enough to take in part of the neighbours' states, so its weight in the filled states and at the Fermi level can be too high.", "The f shell of La is empty in the free atom, so its count is mixed in from other states, and its weight in the filled states and at the Fermi level depends much on the projection."], "structure": {"cell": {"a": 7.295, "c": 3.952}, "sites": [["La", "1a", 0, 0, 0], ["Pd", "3j", 0.5324, 0.4676, 0], ["Pd", "3k", 0.2006, 0.7994, 0.5], ["Al", "1c", "1/3", "2/3", 0], ["Al", "3k", 0.7958, 0.2042, 0.5]], "relaxed_in": "r²SCAN", "starting_structure": "a calculated one from the Alexandria database"}, "values": {"filled_shells": {"La 5d": {"electrons_per_atom": 2.1, "centre_eV": -2.53, "lower_mark_eV": -5.8, "upper_mark_eV": -0.3}, "La 4f": {"electrons_per_atom": 0.2, "centre_eV": -2.24, "lower_mark_eV": -4.8, "upper_mark_eV": -0.3}, "Pd 4d": {"electrons_per_atom": 9.3, "centre_eV": -3.57, "lower_mark_eV": -5.2, "upper_mark_eV": -2.2}, "Al 3p": {"electrons_per_atom": 2.0, "centre_eV": -3.49, "lower_mark_eV": -6.5, "upper_mark_eV": -0.6}}, "states_at_the_fermi_level_per_eV_per_atom": 0.49, "mean_states_per_eV_per_atom_in_ranges_from_the_fermi_level": {"−1.5 to 0 eV": 0.33, "−0.3 to 0 eV": 0.44, "0 to 0.3 eV": 0.43, "0 to 1.5 eV": 0.41}, "shares_at_the_fermi_level_percent": {"Al 3p": 36, "Pd 4d": 27, "La 5d": 18, "La 4f": 2, "the rest": 17}, "states_at_the_fermi_level_per_eV_per_atom_of_its_element": {"La 5d": 0.97, "La 4f": 0.082, "Pd 4d": 0.24, "Al 3p": 0.49}}, "ground_state": {"method": "r²SCAN", "program": "our DFT code", "energy_above_hull_meV_per_atom": 28, "magnetic_order": "none"}, "notes_on_the_results": {"notes": ["Within 1.5 eV of the Fermi level the density of states, per eV and atom and averaged over about 0.1 eV, is highest (0.62) at +0.90 eV. It stays above half of that from +0.68 to +1.38 eV. Within 1.5 eV of the Fermi level it is lowest (0.20) at −0.90 eV."]}, "run_times": {"this_property": ["Our DFT code, r²SCAN single point with density of states (11 atoms, 324 k-points, 2,057-point k-mesh for the density of states): 25 s on 16 vCPUs (AMD EPYC)."]}}